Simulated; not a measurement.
{"what": "the F 1s, Al 2p and O 1s XPS lines at a defect", "defect": "a vacancy of O", "passivant": "2 F", "place": "1.1 Å into the amorphous Al₂O₃ from interface 1, β-Ga₂O₃(-201) under amorphous Al₂O₃", "stack": "amorphous Al₂O₃ on β-Ga₂O₃(-201)", "model": "The clean cell has 270 atoms and is 10.6 × 10.6 Å in the plane. It repeats 14 Å of β-Ga₂O₃ and 11 Å of amorphous Al₂O₃, with no vacuum. The periodic stack has 14 Å of β-Ga₂O₃(-201), at its own lattice, and 11 Å of amorphous Al₂O₃, with two abrupt interfaces and no hydrogen. The glass was melted and quenched between the crystal's faces, with springs to keep the crystal whole, on the learned potential NEP89, and then annealed on the learned potential PET-MAD, while a restraint kept the layers from polarising along the normal. This one was chosen from 8 that r²SCAN relaxed, by their energies, gaps, built-in fields and odd coordinations. r²SCAN aged it by keeping whichever of 350 local disturbances lowered it, and relaxed its atoms and its period. It keeps a mean in-plane tension of 4 GPa, the interfaces' own included. It is one model of many possible local structures. The Al₂O₃ has partly ordered, following the crystal, with its O in five planes, so it is no true glass, though its band edges are taken as the glass's.", "method": "XPS binding energies by ΔSCF in VASP 6.6.1, with plane waves to 420 eV and PAW potentials, in the screened hybrid HSE06, the meta-GGA r²SCAN and the GGA PBEsol, each self-consistent. A binding energy is the total energy with one core electron taken from one atom, less the ground state's, with the atoms held. The valence electrons relax about the hole. The hole is spherical and has no spin, and the other core electrons are frozen, so there are no multiplets, spin–orbit splittings, satellites or widths. The structures were relaxed beforehand in our DFT code's HSE06. The runs have the one k-point (¼, ¼, ¼). The electron leaves the cell, and the hole's periodic images are removed by this study's own solution of Komsa and Pasquarello's model, with the layers' calculated optical permittivities. That leaves a lone hole at its nearest interface, with the thick layer on each side going on for ever, and with any layer of under 8.5 Å between them as it is. No layer has free carriers. The defect has the lowest form that a search found near its site, from starts that were built by rule or proposed by learned potentials. It's named as it was built, and its bonds show what it became. Only a few of the added and near atoms have a hole. Most near ones were picked for a bond to an added atom or for the largest change of their potential in our DFT code, so they aren't typical. Each charge has the spin that a search for lower electronic states found in our DFT code, and keeps it with the hole. Of the charges that stayed at the defect, those given are up to three that HSE06 has lowest as the Fermi level crosses the upper half of the gap of β-Ga₂O₃, with the one at its top, and the neutral one of a bare O vacancy. None under −4 was tried, and those over +4 only for some impurities and added protons. The defect's own images are removed by that model too, with static permittivities, and its cell is lined up with the clean stack at the far atoms. The PAW files are Al_GW, F, Ga_d and O. VASP's warning from BRMIX comes once, as a charged cell's run starts from neutral atoms' densities, and is harmless there. Where mixing didn't settle, a run went on by direct minimisation, and any error from FEXCP is that first try's.", "known_errors": "Against measurements, this study's HSE06 values (r²SCAN's at metals) were off on average by 0.32 eV (28.4%) in 55 shifts of atoms at interfaces or defects (with the right sign in 50 of the 51 of 0.3 eV or more), 0.33 eV (12.1%) in 16 shifts between layers (with the right sign in 16 of the 16 of 0.3 eV or more) and 0.42 eV (42% of a typical shift of 1 eV) in 38 lines counted from another element's or from a metal's Fermi level. Our marks are 25% with nine right signs in ten for each of the first two groups, and 0.5 eV for the third. By those, the first misses. Without GeO₂'s values, whose miss led us to change Ge's PAW file, the first group was 0.29 eV (26.6%) off, and the first misses. 49 more measured values have no calculated one. A measured peak's assignment to a bonding is itself often inferred, and some were measured on another shell, as Ga's and Ge's 3d. Of the shifts in the first two groups, O's 12 were 0.50 eV (32.1%) off. As a test of the frozen core, HSE06's shifts between gas molecules were set against all-electron ΔSCF in PySCF: F 1s was, on average over 9 shifts, 0.05 eV (3%) off, mostly too large; Al 2p was, on average over 2 shifts, 0.15 eV (12%) off; O 1s was, on average over 15 shifts, 0.02 eV (1%) off. In r²SCAN, a cell of twice the area moved six shifts in three clean stacks by up to 0.04 eV (4% of a shift of 1 eV), and a 4 × 4 mesh of k-points by up to 0.01. A shift between two layers includes this model's interface dipole. Its error can only be judged from the band offsets, which have the functional's own error too. In our DFT code's HSE06 its barrier for holes from β-Ga₂O₃ into amorphous Al₂O₃, as a mean over its interfaces, is 0.77 eV (14% of the latter layer's calculated gap) under the median of 3 laboratories' measurements, which span 0.8 eV. Over this study's defects the size checks average 0.02, 0.03 and 0.07 eV at charges 0, ±1 and ±2 (about 9, 3 and 6% of the initial-state changes), though far-reaching forms have none. At ±3 and ±4, where few have one, the correction for the defect's images averages 0.4 eV (25%). No higher charge has one, so those are the least sure. ", "conventions": "A shift is positive where the binding energy is higher, and counts from a layer's mean line in the clean stack: Al 2p from that of the amorphous Al₂O₃ and O 1s from that of the β-Ga₂O₃. A mean line is that of the layer's regular inner atoms, with their mean initial state and the mean screening of up to three of them. A shift's initial-state part is that of the core's Kohn–Sham level in the ground state, and its final-state part is the rest, which comes from how the hole is screened. Each binding energy is calculated as a difference from the same line in a gas, and put on an absolute scale by the measured F 1s at 694.23 eV in HF (as given in Huang, J. Chem. Theory Comput., 20, 7990, 2024), Al 2p at 79.33 eV in Al(C₅H₇O₂)₃ (as given in Schaaf, Lawrence Berkeley Laboratory preprint LBL-4176, 1975, on an old scale that is probably about 0.2 eV low) and O 1s at 539.9 eV in H₂O (as given in Huang, J. Chem. Theory Comput., 20, 7990, 2024). A shift uses no measured value. The valence edge of β-Ga₂O₃ is its bulk's, at the layer's middle in the clean stack, in each functional's own bands, and a crystal's includes spin–orbit coupling. Its distance from this cell's last filled level is our DFT code's, with r²SCAN's for PBEsol. A measurement from the Fermi level is higher by that level's height over the edge. An IAO charge is an atom's charge in our DFT code's intrinsic atomic orbitals, in HSE06, without the hole. Atoms keep their numbers in the clean stack. A depth counts from the plane that divides two layers, which an interface's own atoms can lie on either side of. Interface 1 is β-Ga₂O₃(-201) under amorphous Al₂O₃. Interface 2 is β-Ga₂O₃(-201) over amorphous Al₂O₃. Added atoms follow the last. A change is an atom's binding energy with the defect, less its own in the clean stack. Places in Å count from the defect's centre, with z across the layers.", "mean_lines_of_the_clean_stack": [{"line": "O 1s", "layer": "β-Ga₂O₃", "inner_atoms": 60, "of_which_a_hole_counts_in_the_mean": 3, "shift_eV": "the zero", "O 1s binding energy from the valence edge of β-Ga₂O₃, eV": {"HSE06": 527.69, "r²SCAN": 528.56, "PBEsol": 528.88}, "standard_deviation_of_their_initial_state_shifts_in_PBEsol_eV": 0.21, "slope_of_the_layer's_initial_state_shifts_along_z_in_PBEsol_eV_per_nm": -0.03, "part of the line that is screening by the other layers, in the continuum model, eV": 0.02}, {"line": "Al 2p", "layer": "amorphous Al₂O₃", "inner_atoms": 19, "of_which_a_hole_counts_in_the_mean": 3, "shift_eV": "the zero", "Al 2p binding energy from the valence edge of β-Ga₂O₃, eV": {"HSE06": 71.38, "r²SCAN": 72.24, "PBEsol": 72.47}, "standard_deviation_of_their_initial_state_shifts_in_PBEsol_eV": 0.25, "slope_of_the_layer's_initial_state_shifts_along_z_in_PBEsol_eV_per_nm": -0.06, "part of the line that is screening by the other layers, in the continuum model, eV": -0.04}, {"line": "O 1s", "layer": "amorphous Al₂O₃", "inner_atoms": 42, "of_which_a_hole_counts_in_the_mean": 3, "shift_eV": {"HSE06": 0.06, "r²SCAN": 0.11, "PBEsol": 0.1}, "O 1s binding energy from the valence edge of β-Ga₂O₃, eV": {"HSE06": 527.76, "r²SCAN": 528.67, "PBEsol": 528.99}, "standard_deviation_of_their_initial_state_shifts_in_PBEsol_eV": 0.45, "slope_of_the_layer's_initial_state_shifts_along_z_in_PBEsol_eV_per_nm": -0.06, "part of the line that is screening by the other layers, in the continuum model, eV": -0.04}], "the_same_atoms_in_the_clean_stack": [{"atom": "Al161", "place": "0.6 Å into the amorphous Al₂O₃ from interface 1", "bonds_angstrom": {"O256": 1.781, "O221": 1.783, "O253": 1.79, "O125": 1.825}, "iao_charge": 1.34, "Al 2p shift, eV": {"HSE06": 0.04, "r²SCAN": 0.01, "PBEsol": 0.03}, "parts_of_PBEsol's_shift_eV": {"initial_state": 0.13, "final_state": -0.1}}, {"atom": "O221", "place": "1.3 Å into the amorphous Al₂O₃ from interface 1", "bonds_angstrom": {"Al161": 1.783, "Al165": 1.795, "Al193": 2.015}, "bond_angles_degrees": [106, 118, 128], "iao_charge": -0.89, "O 1s shift, eV": {"HSE06": 0.07, "r²SCAN": 0.11, "PBEsol": 0.07}, "parts_of_PBEsol's_shift_eV": {"initial_state": -0.75, "final_state": 0.82}}], "with_the_defect": [{"charge": "0", "net_spin_moment_mu_B": 0, "Fermi levels at which our DFT code's HSE06 has it lowest of the charges that stayed at the defect, in eV over the valence edge of β-Ga₂O₃ where that layer comes nearest, in a gap of 4.19 eV": [0.0, 4.19], "place": "0.9 Å into the amorphous Al₂O₃ from interface 1", "new_bonds_angstrom": {"Al153–F272": 1.77, "Al161–F271": 1.78, "Al161–F272": 1.92, "Al165–F272": 1.95, "Al181–F271": 1.79}, "atoms_with_a_hole": [{"atom": "F271", "which": "added", "place": "1.2 Å into the amorphous Al₂O₃ from interface 1", "bonds_angstrom": {"Al161": 1.779, "Al181": 1.791}, "bond_angles_degrees": [152], "iao_charge": -0.49, "F 1s binding energy from the valence edge of β-Ga₂O₃, eV": {"HSE06": 683.03, "r²SCAN": 684.0, "PBEsol": 684.15}}, {"atom": "F272", "which": "added", "place": "0.5 Å into the amorphous Al₂O₃ from interface 1", "bonds_angstrom": {"Al153": 1.768, "Al161": 1.92, "Al165": 1.951}, "bond_angles_degrees": [98, 104, 155], "iao_charge": -0.46, "F 1s binding energy from the valence edge of β-Ga₂O₃, eV": {"HSE06": 683.75, "r²SCAN": 684.74, "PBEsol": 684.9}}, {"atom": "Al161", "which": "bonded to the added F", "place": "0.6 Å into the amorphous Al₂O₃ from interface 1", "bonds_angstrom": {"F271": 1.779, "O256": 1.783, "O221": 1.798, "O125": 1.832, "F272": 1.92}, "iao_charge": 1.38, "Al 2p shift, eV": {"HSE06": 0.51, "r²SCAN": 0.48, "PBEsol": 0.46}, "parts_of_PBEsol's_shift_eV": {"initial_state": 0.46, "final_state": 0.0}, "change_eV": {"HSE06": 0.47, "r²SCAN": 0.47, "PBEsol": 0.43}, "parts_of_PBEsol's_change_eV": {"initial_state": 0.33, "final_state": 0.1}}, {"atom": "O221", "which": "2.7 Å from the defect's centre", "place": "1.4 Å into the amorphous Al₂O₃ from interface 1", "bonds_angstrom": {"Al161": 1.798, "Al165": 1.853, "Al193": 1.879}, "bond_angles_degrees": [107, 115, 133], "iao_charge": -0.9, "O 1s shift, eV": {"HSE06": -0.25, "r²SCAN": -0.23, "PBEsol": -0.22}, "parts_of_PBEsol's_shift_eV": {"initial_state": -1.15, "final_state": 0.93}, "change_eV": {"HSE06": -0.33, "r²SCAN": -0.34, "PBEsol": -0.3}, "parts_of_PBEsol's_change_eV": {"initial_state": -0.4, "final_state": 0.1}}], "near_atoms_angstrom": {"F271": [0.86, -0.28, 0.23], "F272": [-1.02, 0.6, -0.41], "Al161": [0.72, 1.4, -0.33], "Al153": [-2.16, -0.73, -0.65], "Al181": [1.41, -1.51, 1.41], "O125": [0.73, 1.25, -2.15], "O221": [-0.32, 2.63, 0.47], "O211": [-0.38, -1.81, 2.03], "Al165": [-1.93, 1.78, 0.85], "O144": [1.28, -1.59, -2.05], "O231": [-1.42, 1.03, 2.36], "O121": [-1.57, -0.95, -2.3], "O256": [2.35, 1.84, 0.24], "O201": [-3.13, 0.37, 0.36], "O255": [-2.18, -2.36, 0.04], "O250": [2.18, -0.06, 2.37], "O233": [0.71, -3.22, 0.29], "O240": [3.0, -1.41, 0.36], "Ga60": [2.99, -1.2, -1.46], "O131": [-2.14, 1.89, -2.32], "Al191": [3.52, 1.0, 1.6]}, "PBEsol's initial-state changes of the near atoms' lines, with no hole, eV": {"Al161 2p": 0.33, "Al153 2p": 0.48, "Al181 2p": -0.22, "O125 1s": 0.01, "O221 1s": -0.4, "O211 1s": -0.12, "Al165 2p": 0.18, "O144 1s": 0.03, "O231 1s": 0.05, "O121 1s": 0.04, "O256 1s": -0.32, "O201 1s": -0.35, "O255 1s": 0.09, "O250 1s": -0.09, "O233 1s": -0.12, "O240 1s": -0.31, "Ga60 2p": 0.01, "O131 1s": -0.06, "Al191 2p": -0.26}}], "agreement_of_the_functionals_on_the_changes": {"margin": 0.1, "all methods": {"on_each_atom's_sign": {"agree": 2, "disagree": 0}, "on_each_pair's_order": {"agree": 1, "disagree": 0}}, "r²SCAN against HSE06": {"on_each_atom's_sign": {"agree": 2, "disagree": 0}, "on_each_pair's_order": {"agree": 1, "disagree": 0}, "mean_difference": -0.005, "mean_absolute_difference_as_percent_of_the_mean_size": 1.3, "mean_absolute_difference_in_changes_between_atoms_as_percent_of_their_mean_size": 1.3}, "PBEsol against HSE06": {"on_each_atom's_sign": {"agree": 2, "disagree": 0}, "on_each_pair's_order": {"agree": 1, "disagree": 0}, "mean_difference": -0.005, "mean_absolute_difference_as_percent_of_the_mean_size": 8.8, "mean_absolute_difference_in_changes_between_atoms_as_percent_of_their_mean_size": 8.8}}, "median minutes for one hole on 32 CPUs, with each functional starting from the last one's orbitals": {"PBEsol": 4.7, "r²SCAN": 6.0, "HSE06": 38.1}, "run_times": ["single points of the ground state in VASP, in PBEsol, then r²SCAN, then HSE06, 2 runs (270 to 271 atoms): 5,207 to 5,375 s each on 32 vCPUs (AMD EPYC).", "single points with a core hole in VASP, in PBEsol, then r²SCAN, then HSE06, 15 runs (270 to 271 atoms): 2,154 to 4,373 s each on 32 vCPUs (AMD EPYC, Intel Xeon)."]}